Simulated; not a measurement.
{"formula": "GaTe", "space_group": "C2/m", "property": "the optical frequencies, with the atoms that move in each", "method": {"name": "lattice dynamics at Γ, starting from the crystal as relaxed in r²SCANh", "program": "our DFT code", "run_in": "r²SCANh", "as_run": ["Our DFT code calculated the vibrations at Γ by perturbation theory in r²SCANh, for the relaxed crystal. The force constants come from a coarser k-mesh than usual, and are corrected by the change that r²SCAN shows between the two."], "in_general": "The harmonic frequencies at the zone centre of the primitive cell are calculated in the ground state's own method and magnetic order, for a metal or an insulator. They leave out the longitudinal shift, anharmonicity and the rest of the zone, so they can't show that a crystal is stable. Against 15 or more crystals' measurements, r²SCAN's and HSE06's highest frequency was typically 2 or 3% off, more if soft. Our DFT code gives the force constants, or VASP the forces on displaced atoms, from which our own scripts take them. The scripts impose the crystal's symmetry and the acoustic sum rule, and find the modes."}, "notes": ["Our DFT code calculated the vibrations at Γ by perturbation theory in r²SCANh, for the relaxed crystal. The force constants come from a coarser k-mesh than usual, and are corrected by the change that r²SCAN shows between the two."], "structure": {"cell": {"a": 18.26, "b": 4.09, "c": 10.82, "beta": 107.77}, "sites": [["Ga", "4i", 0.0623, 0, 0.0833], ["Ga", "4i", 0.2631, 0, 0.6957], ["Ga", "4i", 0.3608, 0, 0.5861], ["Te", "4i", 0.0443, 0, 0.3209], ["Te", "4i", 0.3342, 0, 0.3315], ["Te", "4i", 0.3489, 0, 0.9433]], "relaxed_in": "r²SCANh", "starting_structure": "a measured one from the Crystallography Open Database"}, "values": {"lowest_optical_vibration_at_Γ_in_cm⁻¹": 41, "highest_vibration_at_Γ_without_the_longitudinal_shift_in_cm⁻¹": 287}, "notes_on_the_results": {"notes": ["Optical vibrations at Γ in cm⁻¹, each with the element that has the largest share of its kinetic energy: 41 (66% Te), 44 (65% Te), 45 (63% Te), 54 (64% Te), 54 (70% Te), 58 (64% Te), 67 (66% Te), 68 (67% Te), 71 (63% Te), 76 (60% Te), 91 (82% Te), 95 (60% Te), 108 (93% Te), 114 (92% Te), 116 (97% Te), 144 (50% Ga), 153 (58% Te), 162 (58% Ga), 164 (66% Ga), 167 (63% Ga), 170 (64% Ga), 171 (64% Ga), 176 (64% Ga), 176 (65% Ga), 178 (72% Ga), 199 (72% Ga), 208 (69% Ga), 212 (76% Ga), 215 (73% Ga), 217 (81% Ga), 270 (96% Ga), 278 (95% Ga), 287 (94% Ga). In a polar crystal these are the transverse frequencies.", "Each element's frequency in cm⁻¹, if one of its atoms moved in every primitive cell, all in step, with the other atoms held, as a root mean square over sites and directions: Ga 179 and Te 117. The root mean square of all the frequencies at Γ, with the three acoustic ones as zero, is 151 cm⁻¹."]}, "run_times": {"this_calculation": ["Our DFT code, r²SCANh DFPT Γ-point phonons with their ground state (12 atoms, 15 k-points): 29 min on 32 vCPUs (AMD EPYC).", "Our DFT code, r²SCAN DFPT Γ-point phonons with their ground state, 2 runs (12 atoms): 4.3 min (15 k-points) and 14 min (60 k-points) on 16 vCPUs (Intel Xeon).", "Together these used 20 vCPU-hours."]}}